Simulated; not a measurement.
{"formula": "ScSb3Te6", "space_group": "R-3m", "property": "phonon spectrum", "method": {"name": "harmonic phonons by finite displacements in r²SCAN+rVV10", "program": "The DFT code for the forces and phonopy 4.13 for the interpolation, with our own scripts for the force constants and sums", "known_error": "In our tests of r²SCAN on insulators without moments, the highest optical frequency at Γ, without any longitudinal shift, was typically 1.3% from the measured one (91 crystals) and the entropy at 298 K 1.2% (62), with nine in ten within about 6 and 4%, but one soft polar mode was 30% too low."}, "notes": ["The force constants are from frozen waves at 4 distinct wavevectors, on a superlattice that is at least 16 Å across.", "The LO–TO splitting is from Born charges and ε∞ found by perturbation theory with r²SCAN.", "The sums over the modes are given whether or not the crystal survives to each temperature, and leave out anharmonicity and thermal expansion.", "An instability between the calculated wavevectors could be missed, as could a weak one to a uniform strain.", "The Debye temperature is that of a Debye spectrum with the same mean frequency, and can lie far from the usual one, which rests on the sound waves.", "The dispersion's lines are in the reciprocal axes of the conventional cell, and run from Γ up to the wave that doubles the primitive cell. A point with * is interpolated, which is least sure for the lowest branches, and can make a real mode imaginary. At ζ = 0 the longitudinal modes have their shift for that direction.", "Wavevectors q are in the reciprocal axes of the conventional cell.", "The values leave out spin–orbit coupling.", "The remaining notes are on the crystal's structure and ground state.", "Without spin–orbit coupling, a narrow gap in r²SCAN+rVV10 of a compound of Sb, Te, Hg or Tl can be too wide as well as too narrow."], "structure": {"cell": {"a": 8.486, "c": 31.159}, "sites": [["Sc", "6c", 0, 0, 0.3897], ["Sb", "18h", 0.166, 0.834, 0.9348], ["Te", "3a", 0, 0, 0], ["Te", "6c", 0, 0, 0.2133], ["Te", "9e", 0.5, 0, 0], ["Te", "18h", 0.1575, 0.8425, 0.5524]], "relaxed_in": "r²SCAN+rVV10", "starting_structure": "an ordered model of a disordered alloy, made by putting other elements into a structure from the Materials Project or the Crystallography Open Database and relaxing it with the learned potential PET-OMat"}, "values": {"has_imaginary_modes": false, "highest_frequency_cm-1": 215, "optical_frequencies_at_gamma_cm-1": [37, 37, 43, 48, 48, 54, 54, 59, 59, 63, 63, 65, 65, 67, 70, 70, 73, 76, 79, 79, 86, 87, 87, 88, 88, 94, 94, 95, 101, 104, 104, 105, 105, 105, 105, 108, 109, 112, 112, 112, 123, 123, 124, 126, 136, 136, 138, 142, 142, 151, 167, 183, 183, 202, 203, 203, 215], "frequencies_at_zone_boundary_cm-1": {"q = (0, 0, 3/2)": [16, 16, 26, 36, 36, 41, 46, 46, 52, 52, 54, 61, 64, 66, 66, 68, 68, 68, 68, 76, 79, 81, 81, 82, 85, 85, 89, 89, 92, 94, 94, 102, 104, 104, 104, 104, 105, 105, 105, 112, 114, 114, 116, 122, 122, 125, 127, 135, 135, 138, 142, 142, 155, 166, 182, 182, 202, 202, 204, 215], "q = (1/2, 0, 1/2)": [35, 35, 37, 38, 43, 45, 49, 50, 55, 57, 58, 59, 64, 65, 67, 67, 68, 71, 71, 73, 74, 75, 76, 77, 82, 83, 84, 89, 92, 94, 99, 99, 102, 103, 103, 107, 110, 110, 111, 113, 115, 117, 119, 125, 128, 128, 131, 132, 134, 135, 139, 144, 151, 160, 179, 185, 193, 199, 204, 209], "q = (0, 1/2, 1)": [35, 38, 40, 40, 44, 44, 49, 49, 53, 54, 57, 59, 66, 66, 66, 67, 69, 70, 70, 71, 72, 78, 79, 80, 82, 83, 83, 87, 92, 95, 98, 101, 101, 103, 103, 108, 108, 109, 112, 112, 115, 119, 120, 125, 128, 130, 131, 131, 132, 137, 141, 145, 147, 160, 179, 185, 193, 199, 202, 209]}, "dispersion_cm-1": {"(ζ, 0, 0)": {"ζ = 0": [0, 0, 0, 37, 39, 43, 48, 48, 54, 55, 59, 59, 63, 63, 65, 65, 67, 70, 71, 73, 76, 79, 85, 86, 87, 87, 88, 93, 94, 95, 99, 101, 104, 104, 105, 105, 105, 106, 108, 109, 112, 112, 123, 123, 123, 124, 126, 136, 138, 142, 142, 151, 155, 167, 183, 191, 202, 203, 203, 215], "ζ = 3/4*": [21, 23, 36, 38, 44, 47, 48, 55, 55, 56, 57, 58, 60, 62, 63, 64, 68, 71, 71, 72, 74, 79, 80, 84, 85, 87, 91, 93, 94, 95, 96, 98, 101, 102, 104, 104, 106, 109, 113, 113, 114, 115, 119, 120, 121, 125, 130, 135, 136, 139, 140, 149, 153, 161, 180, 185, 195, 201, 205, 212], "ζ = 3/2": [35, 38, 40, 40, 44, 44, 49, 49, 53, 54, 57, 59, 66, 66, 66, 67, 69, 70, 70, 71, 72, 78, 79, 80, 82, 83, 83, 87, 92, 95, 98, 101, 101, 103, 103, 108, 108, 109, 112, 112, 115, 119, 120, 125, 128, 130, 131, 131, 132, 137, 141, 145, 147, 160, 179, 185, 193, 199, 202, 209]}, "(ζ, ζ, 0)": {"ζ = 0": [0, 0, 0, 37, 39, 43, 48, 48, 54, 55, 59, 59, 63, 63, 65, 65, 67, 70, 71, 73, 76, 79, 85, 86, 87, 87, 88, 93, 94, 95, 99, 101, 104, 104, 105, 105, 105, 106, 108, 109, 112, 112, 123, 123, 123, 124, 126, 136, 138, 142, 142, 151, 155, 167, 183, 191, 202, 203, 203, 215], "ζ = 1/3*": [38, 40, 40, 46, 46, 48, 50, 51, 51, 57, 59, 60, 61, 62, 62, 66, 67, 69, 71, 71, 72, 76, 77, 79, 86, 87, 88, 89, 91, 92, 98, 98, 99, 100, 105, 105, 111, 112, 112, 113, 115, 117, 118, 121, 121, 126, 131, 132, 138, 143, 144, 146, 150, 152, 181, 186, 186, 201, 205, 205], "ζ = 1/2": [35, 38, 40, 40, 44, 44, 49, 49, 53, 54, 57, 59, 66, 66, 66, 67, 69, 70, 70, 71, 72, 78, 79, 80, 82, 83, 83, 87, 92, 95, 98, 101, 101, 103, 103, 108, 108, 109, 112, 112, 115, 119, 120, 125, 128, 130, 131, 131, 132, 137, 141, 145, 147, 160, 179, 185, 193, 199, 202, 209]}, "(0, 0, ζ)": {"ζ = 0": [0, 0, 0, 37, 37, 43, 48, 48, 54, 54, 59, 59, 63, 63, 65, 65, 67, 70, 70, 73, 76, 79, 79, 86, 87, 87, 88, 88, 94, 94, 95, 102, 104, 104, 105, 105, 105, 105, 108, 112, 112, 112, 113, 123, 123, 124, 127, 136, 136, 138, 142, 142, 154, 167, 183, 183, 203, 203, 205, 215], "ζ = 3/4*": [11, 11, 18, 36, 36, 42, 47, 47, 53, 53, 56, 60, 64, 64, 66, 66, 66, 71, 71, 74, 78, 78, 78, 84, 87, 87, 89, 89, 94, 94, 94, 102, 104, 104, 104, 104, 105, 105, 106, 113, 113, 113, 114, 122, 122, 125, 127, 136, 136, 138, 142, 142, 154, 166, 183, 183, 203, 203, 205, 215], "ζ = 3/2": [16, 16, 26, 36, 36, 41, 46, 46, 52, 52, 54, 61, 64, 66, 66, 68, 68, 68, 68, 76, 79, 81, 81, 82, 85, 85, 89, 89, 92, 94, 94, 102, 104, 104, 104, 104, 105, 105, 105, 112, 114, 114, 116, 122, 122, 125, 127, 135, 135, 138, 142, 142, 155, 166, 182, 182, 202, 202, 204, 215]}}, "density_of_states": {"bin_width_cm-1": 20, "percent_of_modes": [0, 4, 15, 18, 15, 18, 11, 6, 1, 5, 5]}, "mean_frequency_cm-1": 100, "mean_frequency_by_element_cm-1": {"Sc": 172, "Sb": 93, "Te": 92}, "debye_temperature_of_the_mean_frequency_K": 192, "widest_gap_cm-1": 12, "branch_groups": [{"branches": 54, "range_cm-1": [0, 167], "kinetic_energy_percent": {"Te": 65, "Sb": 32}}, {"branches": 6, "range_cm-1": [179, 215], "kinetic_energy_percent": {"Sc": 76, "Te": 14, "Sb": 10}}], "zero_point_energy_meV_per_atom": 18.6, "vibrational_free_energy_meV_per_atom": {"50 K": 17, "100 K": 9, "200 K": -21, "298 K": -63, "600 K": -237, "1000 K": -528}, "vibrational_entropy_J_per_K_mol_atoms": {"50 K": 8.7, "100 K": 20.8, "200 K": 36.4, "298 K": 46.0, "600 K": 63.2, "1000 K": 75.9}, "isochoric_heat_capacity_J_per_K_mol_atoms": {"50 K": 13.7, "100 K": 20.7, "200 K": 23.7, "298 K": 24.4, "600 K": 24.8, "1000 K": 24.9}, "isochoric_specific_heat_at_298_K_J_per_g_K": 0.207, "mean_on_site_force_constant_N_per_m": {"Sc": 84, "Sb": 75, "Te": 72}, "rms_displacement_along_one_axis_at_298_K_Å": {"Sc": 0.11, "Sb": 0.124, "Te": 0.11}, "rms_displacement_along_one_axis_at_0_K_Å": {"Sc": 0.051, "Sb": 0.044, "Te": 0.041}, "rms_displacement_by_axis_at_298_K_Å": {"Sc": {"c": 0.117, "perpendicular to c": 0.106}, "Sb": {"c": 0.14, "perpendicular to c": 0.115}, "Te": {"c": 0.113, "perpendicular to c": 0.109}}}, "ground_state": {"method": "r²SCAN+rVV10", "program": "dft", "energy_above_hull_meV_per_atom": 8, "magnetic_order": "none"}, "notes_on_the_results": {"notes": ["The optical frequencies at Γ are without the shift of the longitudinal modes, which takes none above the highest.", "The zone's boundary is listed only where a wave doubles the cell. The softest mode there has 57% of its kinetic energy on Te and 40% on Sb, and moves the atoms mostly perpendicular to c. Sb moves furthest."]}, "run_times": {"this_property": ["r²SCAN+rVV10 single point, 64 runs: from 19 s (20 atoms, 128 k-points) to 2.8 min (40 atoms, 64 k-points) on 16 vCPUs (AMD EPYC), summing to 2.1 h.", "r²SCAN DFPT permittivity and Born charges with their ground state (20 atoms, 108 k-points, 256-point k-mesh for the density and further k-points of its own for the field's response): 7.1 min on 16 vCPUs (AMD EPYC).", "phonopy, phonon spectrum and thermal properties from given force constants (20 atoms): 3 s on 4 vCPUs (AMD EPYC).", "phonopy, phonon density of states from given force constants (20 atoms): 3 s on 4 vCPUs (AMD EPYC).", "phonopy, phonon dispersion from given force constants (20 atoms): 2 s on 4 vCPUs (AMD EPYC).", "Together these used 36 vCPU-hours."]}}